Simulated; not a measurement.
{"formula": "Sr2CrO3Br", "space_group": "P4/nmm", "property": "electric field gradients and quadrupole couplings", "method": {"name": "r²SCAN+U+rVV10 (U = 1 eV on Cr)", "program": "dft", "known_error": "In our tests on 74 crystals, none a known magnet or with a U, 83 quadrupole couplings lay typically 10% from the measured ones, but small ones can be far off, and in four salts with nearly degenerate d orbitals Fe's Mössbauer splittings were mostly 1.6 to 3 times too large."}, "notes": ["The gradients are for atoms at rest. Vzz is the tensor's principal value of largest size. A coupling is the size of eQVzz/h, for the isotope's tabulated quadrupole moment Q (Stone, IAEA, INDC(NDS)-0833, 2021). A site's number counts its element's sites in the structure's order.", "The gradients are those of the magnetic state, whose order, uneven filling of the orbitals or slight distortion can give a site a gradient or an asymmetry that the structure's symmetry forbids. Where it makes a site's atoms differ, the largest is given. An NQR line leaves out the hyperfine field of that order, which would split it.", "The remaining notes are on the crystal's structure and ground state.", "In our tests on oxides, the gap in r²SCAN with a U missed measured ones by 0.5 eV on average, and was about as often too wide as too narrow.", "r²SCAN+U+rVV10 can choose the wrong magnetic order, or give one to a crystal that really has none."], "values": {"sites": {"Sr1": {"Vzz_1e21_V_per_m2": -4.81, "asymmetry": 0.0, "isotope": "87Sr", "quadrupole_coupling_size_MHz": 35.4, "highest_NQR_line_MHz": 5.91}, "Sr2": {"Vzz_1e21_V_per_m2": 1.22, "asymmetry": 0.0, "isotope": "87Sr", "quadrupole_coupling_size_MHz": 9.01, "highest_NQR_line_MHz": 1.5}, "Cr": {"Vzz_1e21_V_per_m2": 6.1, "asymmetry": 0.0, "isotope": "53Cr", "quadrupole_coupling_size_MHz": 22.1, "highest_NQR_line_MHz": 11.1}, "O1": {"Vzz_1e21_V_per_m2": 4.48, "asymmetry": 0.0, "isotope": "17O", "quadrupole_coupling_size_MHz": 2.78, "highest_NQR_line_MHz": 0.833}, "O2": {"Vzz_1e21_V_per_m2": 5.2, "asymmetry": 0.72, "isotope": "17O", "quadrupole_coupling_size_MHz": 3.22, "highest_NQR_line_MHz": 0.891}, "Br": {"Vzz_1e21_V_per_m2": 4.39, "asymmetry": 0.0, "Vzz_axis": "along c (towards a neighbouring Cr)", "isotope": "79Br", "quadrupole_coupling_size_MHz": 32.7, "highest_NQR_line_MHz": 16.4}}}, "structure": {"origin_choice": 2, "cell": {"a": 3.935, "c": 14.84}, "sites": [["Sr", "2c", 0.25, 0.25, 0.0901], ["Sr", "2c", 0.25, 0.25, 0.3222], ["Cr", "2c", 0.25, 0.25, 0.8001], ["O", "2c", 0.25, 0.25, 0.9267], ["O", "4f", 0.75, 0.25, 0.2157], ["Br", "2c", 0.25, 0.25, 0.5867]], "relaxed_in": "r²SCAN+U+rVV10 (U = 1 eV on Cr)", "starting_structure": "a calculated one, made by putting other elements into a structure from the Materials Project or the Crystallography Open Database and relaxing it with the learned potential PET-OMat"}, "ground_state": {"method": "r²SCAN+U+rVV10", "program": "dft", "energy_above_hull_meV_per_atom": 0, "magnetic_order": "antiferromagnetic"}, "notes_on_the_results": {"notes": ["By Löwdin's projections, Br's p orbital along the axis of Vzz holds 1.78 electrons, and the two across it 1.79 each on average. These counts move charge from anions to cations, so they compare only between sites with like neighbours, and to about 0.03 electron. In our tests an imbalance of under 0.2 electron followed the gradient poorly."]}, "run_times": {"this_property": ["r²SCAN+U+rVV10 single point with electric field gradients (28 atoms, 100 k-points, spin-polarised): 16 s on 16 vCPUs (AMD EPYC).", "r²SCAN+U+rVV10 single point (28 atoms, 100 k-points, spin-polarised): 21 s on 16 vCPUs (AMD EPYC).", "Together these used 9.9 vCPU-minutes."]}}